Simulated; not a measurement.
{"material": "amorphous SiO₂/largely crystalline HfO₂ with an oxide layer of 75% Ba and 25% Ge", "family": "dipole layers between amorphous silica and largely crystalline hafnia", "design": {"dopant": "Ba", "codopant": "Ge", "share": 25}, "added_cations_1e14_per_cm2": {"Ba": 5.44, "Ge": 1.81}, "method": "Learned potentials made this structure. NEP89 quenched the two films, and PET-MAD relaxed them, and then, with every mass set to 25 u, melted the middle of the stack at 5000 K, held it at 3200 K for 4.5 ps, cooled it to 1400 K in 9 ps and then to 100 K, and relaxed it. r²SCAN at 500 eV (PAW, Γ point, dipole correction) then relaxed it for up to 12 steps, towards 0.12 eV/Å. Atoms tagged 0 stayed where the potentials put them, and those tagged 2 moved as one body. The undoped stacks' and crystalline oxides' values were calculated beforehand in the DFT code, with the same PAW files. A threshold shift is the vacuum step of a blank, which is the same stack with a layer of HfO₂, less this stack's.", "check_against_measurements": "This method missed its check: for six elements, differences between mean shifts were 0.32 V off, where 0.25 was allowed and predicting no change gives 0.44. That supports a large change's direction, and not its size. The other quantities are unchecked. No measured shift was compared for Ba. No measured shift was compared for Ge.", "limits": "There is no silicon channel, gate metal or fixed charge, and the layer was put at the interface by hand. The potentials have no explicit long-range electrostatics. PET-MAD's energies favour large dipoles more than r²SCAN's do, so it probably exaggerates differences between layers. The slab's free faces can set its gap. The melt's height is fixed by an assumed volume for each oxide, which the added thickness mostly repeats.", "note": "This is one small glass. Its step scatters from glass to glass by 0.6 to 1.2 V, depending on the layer, so only the mean of many is a prediction. A state's shares are as the DFT code divides it among the atoms, and another division would give other shares.", "zero_of_the_shifts": "The blank only adds HfO₂ to HfO₂, which should shift nothing, yet its vacuum step lies 0.26 ± 0.05 V from that of the stack with no layer, for an unknown cause. So the zero of these shifts is unsure by about that much, and those from the blank were mostly more negative than the measured ones.", "threshold_shift_of_all_cells_V": {"mean": -1.152, "standard_error": 0.093, "cells": 126, "mean_from_the_stack_with_no_layer": -0.889}, "r2SCAN": {"vacuum_step_hafnia_less_silica_eV": -0.241, "slab_gap_eV": 3.539, "highest_filled_state_shares": {"O": 0.95, "Si": 0.0, "Hf": 0.05, "Ba": 0.0, "Ge": 0.0}, "lowest_empty_state_shares": {"O": 0.52, "Si": 0.03, "Hf": 0.11, "Ba": 0.28, "Ge": 0.06}, "threshold_shift_V": -1.035, "largest_force_left_eV_per_angstrom": 0.085, "dopants": {"Ba": {"effective_coordination_number": 4.5, "oxygen_bond_angstrom": 2.651, "share_of_its_oxygens_on_Si": 0.5, "share_of_its_oxygens_on_Hf": 0.45}, "Ge": {"effective_coordination_number": 4.19, "oxygen_bond_angstrom": 1.799, "share_of_its_oxygens_on_Si": 0.29, "share_of_its_oxygens_on_Hf": 0.43}}, "Si_O_Si_bridges": 44, "oxygens_on_one_Si": 8, "O_O_bonds": 0}, "structure_from_the_learned_potentials": {"cell_angstrom": [10.5, 10.5, 30.0], "elements": "O O O O O O Si O Si Si Si O O O O O Si Si Si O O O O O O Si Si Si O O O Si O O O O Si O O O O Si O O O O Si Si O O Si Si O O Si O O O O O Si Si Si Si O O O Si O O O Si O O Hf O O Hf Hf Hf O O O Hf O O O O Hf O O O Hf O O Hf O O O O Hf O Hf O O Hf O O O O O O Hf Hf Hf O Hf Hf O O O Hf Hf O Hf O O O Hf O Hf O O O O O O O O Hf Hf O O Hf O O Ba O O Ba Ba Ge O Ba Ba O Ba O O Ge O O", "tags": "010001100100101110101101100111011110100001101111011100001100000110101010222211121121122122122121222111221222211122111111122211121211212121222211111111111111111111", "positions_angstrom": [[2.609, 7.785, 8.448], [5.198, 6.992, 14.045], [5.663, 5.964, 8.665], [4.306, 8.141, 6.5], [8.296, 1.01, 6.336], [8.364, 10.052, 12.861], [8.704, 3.202, 11.626], [8.242, 5.737, 7.66], [5.286, 4.387, 8.599], [6.219, 6.115, 13.237], [10.488, 8.053, 6.614], [6.395, 3.799, 7.589], [1.261, 4.701, 10.306], [2.153, 3.563, 5.88], [5.26, 3.72, 10.013], [1.367, 9.77, 9.557], [0.896, 5.918, 11.342], [8.825, 5.439, 6.173], [1.284, 8.186, 9.236], [3.838, 4.085, 7.937], [2.801, 2.834, 11.796], [9.751, 5.886, 11.478], [0.274, 1.742, 6.169], [6.465, 10.473, 10.809], [6.225, 0.461, 13.596], [6.728, 1.001, 6.666], [0.624, 3.317, 6.414], [4.608, 0.606, 14.141], [7.75, 6.872, 9.933], [10.092, 0.343, 11.059], [6.477, 1.127, 8.294], [5.562, 0.37, 9.445], [1.69, 5.96, 12.718], [4.318, 1.187, 10.097], [5.278, 5.276, 12.143], [6.797, 8.0, 7.684], [0.608, 3.415, 9.57], [1.538, 8.068, 6.096], [9.853, 0.628, 8.364], [2.889, 5.972, 6.424], [6.051, 10.086, 6.242], [9.808, 9.653, 12.157], [1.237, 1.914, 9.677], [4.785, 4.361, 5.52], [4.409, 2.01, 14.885], [9.657, 3.204, 10.34], [3.967, 1.815, 11.575], [0.361, 0.551, 9.652], [9.567, 6.902, 5.876], [7.479, 6.87, 12.52], [7.135, 0.45, 12.234], [8.564, 6.984, 11.306], [9.976, 4.324, 5.844], [4.895, 9.647, 8.564], [7.15, 6.618, 8.477], [6.222, 2.207, 5.683], [0.455, 9.43, 13.225], [1.317, 7.351, 10.617], [7.487, 4.775, 5.41], [0.604, 3.731, 7.968], [3.409, 4.463, 6.403], [5.507, 8.925, 7.246], [6.265, 3.812, 5.969], [5.883, 3.936, 11.453], [3.855, 0.542, 12.622], [0.049, 7.833, 8.265], [7.466, 4.208, 11.325], [2.859, 7.511, 6.864], [9.34, 8.384, 11.26], [9.984, 9.557, 6.265], [7.946, 1.826, 11.965], [9.77, 0.587, 6.757], [8.883, 3.608, 22.575], [1.89, 8.858, 22.582], [7.133, 10.272, 23.061], [3.633, 1.212, 24.59], [8.691, 3.668, 15.863], [3.619, 0.779, 19.334], [1.935, 3.39, 20.467], [5.385, 2.359, 24.163], [1.758, 7.281, 18.833], [3.61, 6.425, 17.011], [3.639, 8.904, 24.541], [0.178, 0.792, 19.382], [0.16, 10.03, 20.941], [1.886, 6.137, 22.773], [7.136, 6.463, 24.585], [0.164, 7.525, 20.764], [7.135, 5.022, 23.059], [1.886, 3.609, 22.578], [7.119, 7.488, 20.756], [5.388, 3.606, 22.577], [3.634, 10.271, 23.064], [7.111, 0.889, 17.002], [8.885, 8.856, 22.579], [7.123, 6.044, 19.267], [0.136, 6.463, 24.587], [5.384, 0.885, 22.775], [7.135, 1.214, 24.585], [3.678, 4.732, 20.904], [0.175, 6.032, 19.327], [9.391, 3.619, 13.075], [8.884, 2.36, 24.16], [3.636, 3.654, 24.535], [5.512, 7.252, 18.852], [1.887, 7.608, 24.165], [1.886, 0.886, 22.774], [0.134, 1.214, 24.588], [3.637, 6.461, 24.586], [0.07, 4.733, 20.897], [7.326, 5.882, 17.105], [0.146, 2.239, 20.776], [0.135, 10.273, 23.063], [3.636, 5.022, 23.059], [8.866, 8.605, 20.463], [5.316, 9.969, 18.89], [5.345, 3.372, 20.432], [3.627, 6.057, 18.987], [5.364, 4.707, 18.895], [8.889, 7.134, 19.028], [3.639, 2.194, 20.777], [5.386, 7.609, 24.161], [1.885, 2.359, 24.163], [0.134, 8.904, 24.538], [5.412, 8.627, 20.43], [8.96, 9.943, 18.921], [7.168, 4.733, 20.87], [8.885, 0.883, 22.773], [1.894, 8.61, 20.435], [5.384, 8.857, 22.576], [7.197, 0.723, 19.004], [7.126, 2.236, 20.448], [5.386, 6.134, 22.77], [8.863, 4.611, 18.762], [7.133, 8.905, 24.535], [1.896, 1.944, 18.93], [7.135, 3.656, 24.537], [1.928, 4.774, 19.03], [0.132, 3.656, 24.534], [0.135, 5.024, 23.06], [8.886, 7.609, 24.164], [8.886, 6.136, 22.773], [3.634, 7.506, 20.506], [8.884, 3.314, 20.385], [5.362, 2.588, 12.167], [1.886, 9.968, 18.891], [2.891, 8.54, 12.703], [0.045, 5.852, 17.248], [7.136, 10.009, 20.839], [3.194, 4.194, 13.752], [5.577, 8.114, 16.398], [8.958, 5.276, 16.851], [9.049, 1.92, 18.825], [5.868, 3.307, 16.665], [8.715, 0.945, 15.331], [9.288, 6.022, 15.049], [1.568, 7.638, 16.372], [6.883, 4.823, 14.07], [4.104, 9.757, 14.855], [8.629, 4.621, 14.312], [3.624, 10.015, 20.924], [5.199, 2.008, 18.793]]}, "structure_after_r2SCAN": {"cell_angstrom": [10.5, 10.5, 30.0], "elements": "O O O O O O Si O Si Si Si O O O O O Si Si Si O O O O O O Si Si Si O O O Si O O O O Si O O O O Si O O O O Si Si O O Si Si O O Si O O O O O Si Si Si Si O O O Si O O O Si O O Hf O O Hf Hf Hf O O O Hf O O O O Hf O O O Hf O O Hf O O O O Hf O Hf O O Hf O O O O O O Hf Hf Hf O Hf Hf O O O Hf Hf O Hf O O O Hf O Hf O O O O O O O O Hf Hf O O Hf O O Ba O O Ba Ba Ge O Ba Ba O Ba O O Ge O O", "tags": "010001100100101110101101100111011110100001101111011100001100000110101010222211121121122122122121222111221222211122111111122211121211212121222211111111111111111111", "positions_angstrom": [[2.609, 7.785, 8.448], [5.228, 7.075, 13.866], [5.663, 5.964, 8.665], [4.306, 8.141, 6.5], [8.296, 1.01, 6.336], [8.437, 10.134, 12.867], [8.618, 3.094, 11.417], [8.242, 5.737, 7.66], [5.286, 4.387, 8.599], [6.239, 6.155, 13.098], [10.488, 8.053, 6.614], [6.395, 3.799, 7.589], [1.225, 4.674, 10.314], [2.153, 3.563, 5.88], [5.229, 3.681, 9.988], [1.368, 9.765, 9.546], [0.915, 5.904, 11.342], [8.825, 5.439, 6.173], [1.281, 8.183, 9.236], [3.838, 4.085, 7.937], [2.759, 2.838, 11.831], [9.772, 5.919, 11.497], [0.274, 1.742, 6.169], [6.449, 10.284, 10.768], [6.162, 0.37, 13.464], [6.728, 1.001, 6.666], [0.624, 3.317, 6.414], [4.588, 0.526, 14.07], [7.809, 6.898, 9.896], [10.139, 0.397, 11.061], [6.477, 1.127, 8.294], [5.578, 0.347, 9.458], [1.776, 5.951, 12.673], [4.371, 1.195, 10.134], [5.281, 5.335, 12.022], [6.797, 8.0, 7.684], [0.601, 3.399, 9.551], [1.538, 8.068, 6.096], [9.853, 0.628, 8.364], [2.889, 5.972, 6.424], [6.051, 10.086, 6.242], [9.866, 9.698, 12.154], [1.267, 1.915, 9.652], [4.785, 4.361, 5.52], [4.392, 1.907, 14.85], [9.588, 3.166, 10.149], [3.937, 1.837, 11.597], [0.38, 0.561, 9.641], [9.567, 6.902, 5.876], [7.494, 6.956, 12.439], [7.134, 0.364, 12.169], [8.615, 7.041, 11.273], [9.976, 4.324, 5.844], [4.895, 9.647, 8.564], [7.15, 6.618, 8.477], [6.222, 2.207, 5.683], [0.526, 9.474, 13.206], [1.322, 7.33, 10.596], [7.487, 4.775, 5.41], [0.604, 3.731, 7.968], [3.409, 4.463, 6.403], [5.507, 8.925, 7.246], [6.265, 3.812, 5.969], [5.848, 3.941, 11.424], [3.793, 0.522, 12.584], [0.049, 7.833, 8.265], [7.435, 4.189, 11.227], [2.859, 7.511, 6.864], [9.386, 8.445, 11.233], [9.984, 9.557, 6.265], [7.791, 1.741, 11.624], [9.77, 0.587, 6.757], [9.357, 3.5, 22.1], [2.364, 8.751, 22.107], [7.608, 10.164, 22.586], [4.108, 1.105, 24.114], [8.953, 3.66, 15.548], [4.081, 0.673, 18.861], [2.398, 3.282, 19.988], [5.859, 2.252, 23.688], [2.261, 7.153, 18.427], [4.056, 6.314, 16.597], [4.113, 8.796, 24.065], [0.647, 0.686, 18.914], [0.636, 9.916, 20.46], [2.361, 6.029, 22.298], [7.61, 6.355, 24.11], [0.634, 7.407, 20.3], [7.609, 4.914, 22.584], [2.36, 3.501, 22.103], [7.592, 7.398, 20.302], [5.863, 3.498, 22.101], [4.109, 10.164, 22.589], [7.52, 0.735, 16.564], [9.359, 8.749, 22.104], [7.58, 5.962, 18.826], [0.611, 6.355, 24.112], [5.858, 0.777, 22.3], [7.61, 1.106, 24.11], [4.139, 4.618, 20.42], [0.653, 5.932, 18.842], [9.354, 3.424, 12.845], [9.359, 2.252, 23.685], [4.111, 3.546, 24.059], [5.951, 7.143, 18.429], [2.362, 7.5, 23.69], [2.36, 0.778, 22.299], [0.609, 1.106, 24.112], [4.112, 6.353, 24.11], [0.546, 4.623, 20.409], [7.758, 5.933, 16.706], [0.604, 2.126, 20.293], [0.61, 10.166, 22.588], [4.11, 4.914, 22.584], [9.349, 8.507, 19.99], [5.765, 9.839, 18.412], [5.821, 3.264, 19.981], [4.097, 5.948, 18.553], [5.845, 4.587, 18.441], [9.364, 7.048, 18.577], [4.098, 2.089, 20.294], [5.86, 7.501, 23.686], [2.36, 2.252, 23.688], [0.609, 8.797, 24.063], [5.867, 8.518, 19.98], [9.458, 9.846, 18.417], [7.652, 4.624, 20.404], [9.36, 0.776, 22.297], [2.362, 8.502, 19.99], [5.858, 8.749, 22.101], [7.631, 0.629, 18.568], [7.63, 2.143, 19.976], [5.86, 6.026, 22.295], [9.341, 4.548, 18.282], [7.607, 8.797, 24.06], [2.362, 1.826, 18.443], [7.61, 3.548, 24.062], [2.388, 4.642, 18.53], [0.607, 3.548, 24.059], [0.61, 4.916, 22.585], [9.36, 7.501, 23.689], [9.361, 6.028, 22.298], [4.103, 7.401, 20.088], [9.367, 3.23, 19.899], [5.302, 2.653, 12.217], [2.343, 9.828, 18.379], [3.044, 8.453, 12.541], [0.508, 5.854, 16.731], [7.608, 9.913, 20.344], [3.149, 4.182, 13.876], [6.09, 8.199, 16.073], [9.379, 5.308, 16.432], [9.538, 1.828, 18.283], [6.223, 3.183, 16.238], [9.476, 0.986, 15.363], [9.532, 5.962, 14.596], [2.16, 7.862, 16.097], [6.95, 4.859, 13.896], [4.093, 9.666, 14.779], [8.717, 4.58, 14.011], [4.078, 9.915, 20.442], [5.709, 1.87, 18.38]]}, "run_times": ["melt and quench of 2 cells with the learned potential PET-MAD, 64 runs (162 atoms): 2,371 to 5,927 s each on 4 vCPUs (AMD EPYC, Intel Xeon).", "r²SCAN relaxation, 126 runs (162 atoms): 121 to 983 s each on 16 vCPUs (AMD EPYC, Intel Xeon).", "HSE06 single point, 4 runs (162 atoms): 377 to 1,024 s each on 16 vCPUs (AMD EPYC, Intel Xeon).", "r²SCAN relaxation (162 atoms): 635 s on 16 vCPUs (AMD EPYC)."]}